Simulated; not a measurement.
{"material": "amorphous SiO₂/largely crystalline HfO₂ with an oxide layer of 50% Be and 50% P, at 3.6×10¹⁴ cations/cm²", "family": "thinner and thicker dipole layers between amorphous silica and largely crystalline hafnia", "design": {"dopant": "P", "codopant": "Be", "share": 50, "cations": 4}, "added_cations_1e14_per_cm2": {"Be": 1.81, "P": 1.81}, "method": "Learned potentials made this structure. NEP89 quenched the two films, and PET-MAD relaxed them, and then, with every mass set to 25 u, melted the middle of the stack at 5000 K, held it at 3200 K for 4.5 ps, cooled it to 1400 K in 9 ps and then to 100 K, and relaxed it. r²SCAN at 500 eV (PAW, Γ point, dipole correction) then relaxed it for up to 12 steps, towards 0.12 eV/Å. Atoms tagged 0 stayed where the potentials put them, and those tagged 2 moved as one body. The undoped stacks' and crystalline oxides' values were calculated beforehand in the DFT code, with the same PAW files. A threshold shift is the vacuum step of a blank, which is the same stack with a layer of HfO₂, less this stack's. In trials with P alone, at eight cations a cell, no chain of bonds joined the silica to the hafnia in 3 of 16 cells. The shift of such a cell is that of two separate faces with the oxide between them, and not of a bonded gate stack. The blank's layer has as many cations as this one. What HSE06 adds to the blank is taken from a blank with eight. No cell was tested for whether bonds still join the silica to the hafnia.", "check_against_measurements": "At this dose the method failed its check. With La, Al and Y, mean shifts from the blank were 0.165 V off, where predicting no shift gives 0.166, though the three came out in the measured order. From the stack with no layer, which wasn't the check's zero, they were 0.05 V off. The measured values were interpolated or scaled from other doses, and the other elements and quantities are unchecked at this one. No measured shift was compared for Be. No measured shift was compared for P.", "limits": "There is no silicon channel, gate metal or fixed charge, and the layer was put at the interface by hand. The potentials have no explicit long-range electrostatics. PET-MAD's energies favour large dipoles more than r²SCAN's do, so it probably exaggerates differences between layers. The slab's free faces can set its gap. The melt's height is fixed by an assumed volume for each oxide, which the added thickness mostly repeats.", "note": "This is one small glass. Its step scatters from glass to glass by 0.6 to 1.2 V, depending on the layer, so only the mean of many is a prediction. A state's shares are as the DFT code divides it among the atoms, and another division would give other shares.", "zero_of_the_shifts": "The blank only adds HfO₂ to HfO₂, which should shift nothing, yet its vacuum step lies 0.21 ± 0.05 V from that of the stack with no layer, for an unknown cause. So the zero of these shifts is unsure by about that much, and those from the blank were mostly more negative than the measured ones. This layer's mean shift is negative from the blank and positive from the stack with no layer, so the calculation doesn't show which way it moves a threshold.", "threshold_shift_of_all_cells_V": {"mean": -0.17, "standard_error": 0.089, "cells": 127, "mean_from_the_stack_with_no_layer": 0.041}, "r2SCAN": {"vacuum_step_hafnia_less_silica_eV": -3.06, "slab_gap_eV": 3.311, "highest_filled_state_shares": {"O": 0.95, "Si": 0.03, "Hf": 0.0, "Be": 0.02, "P": 0.0}, "lowest_empty_state_shares": {"O": 0.4, "Si": 0.0, "Hf": 0.6, "Be": 0.0, "P": 0.0}, "threshold_shift_V": 0.98, "largest_force_left_eV_per_angstrom": 0.063, "dopants": {"Be": {"effective_coordination_number": 2.89, "oxygen_bond_angstrom": 1.52, "share_of_its_oxygens_on_Si": 0.6, "share_of_its_oxygens_on_Hf": 0.0}, "P": {"effective_coordination_number": 3.96, "oxygen_bond_angstrom": 1.533, "share_of_its_oxygens_on_Si": 0.0, "share_of_its_oxygens_on_Hf": 0.75}}, "Si_O_Si_bridges": 46, "oxygens_on_one_Si": 4, "O_O_bonds": 0}, "structure_from_the_learned_potentials": {"cell_angstrom": [10.5, 10.5, 28.0], "elements": "O O O O O Si O Si O O O O Si O Si O Si O Si O O O O Si O Si Si Si O Si O O O Si O Si Si O Si Si O O Si O O Si O Si O O O O O O O Si Si O O O O Si O O O O O O Si O O Si O Hf O O O O Hf Hf O O Hf O O Hf O O Hf O Hf O O O O O Hf O Hf O O O O O O O Hf O O O Hf Hf Hf O O Hf O Hf Hf O O O Hf Hf Hf O O O O O O Hf Hf Hf O O Hf O O O O O O Hf O Be O Be O O O O O P P", "tags": "00010111010101100110000000010110111000000010110111001100010111111011110112222121121122112121222212112222122121122112121222111122211211121111121211111111111", "positions_angstrom": [[1.98, 3.914, 7.965], [7.871, 2.614, 8.083], [5.545, 5.747, 6.587], [5.002, 7.866, 10.161], [4.013, 0.08, 6.007], [0.992, 1.54, 12.074], [3.439, 5.522, 10.252], [0.786, 4.686, 11.649], [9.98, 6.447, 5.205], [8.6, 2.922, 13.104], [4.756, 4.007, 8.355], [6.046, 1.381, 10.624], [0.583, 4.335, 8.695], [7.084, 9.562, 9.995], [4.087, 8.7, 11.199], [0.914, 9.46, 8.945], [7.845, 2.907, 6.468], [0.754, 3.096, 11.721], [2.05, 10.474, 9.548], [8.814, 4.104, 5.947], [8.344, 1.584, 5.632], [6.611, 7.559, 8.264], [1.002, 4.284, 5.551], [5.262, 9.753, 6.623], [1.362, 9.98, 6.431], [8.335, 0.04, 6.155], [10.143, 5.045, 6.046], [8.751, 1.307, 13.301], [5.351, 8.254, 6.0], [5.995, 4.913, 12.073], [10.148, 0.846, 12.648], [2.798, 0.661, 8.259], [9.923, 5.153, 12.361], [7.35, 0.432, 10.827], [2.044, 1.446, 13.243], [9.176, 7.733, 5.844], [5.084, 4.227, 6.785], [10.095, 8.07, 7.14], [2.203, 3.553, 6.377], [0.196, 9.522, 7.496], [6.27, 3.27, 6.217], [4.989, 9.603, 8.21], [5.15, 2.241, 11.635], [9.394, 0.018, 7.41], [8.616, 1.175, 10.117], [4.507, 4.374, 9.867], [2.123, 1.965, 6.072], [3.323, 6.066, 11.796], [7.64, 0.442, 12.441], [5.926, 4.906, 10.448], [6.756, 10.362, 6.494], [8.835, 9.25, 5.226], [3.09, 7.645, 11.912], [5.13, 9.485, 12.089], [10.26, 2.956, 8.867], [2.582, 0.539, 6.659], [6.294, 7.138, 6.717], [3.154, 9.709, 10.386], [7.734, 7.048, 6.036], [4.704, 5.725, 12.601], [8.462, 3.747, 10.589], [8.61, 4.236, 12.156], [7.461, 5.338, 12.554], [2.026, 5.35, 12.419], [1.344, 0.948, 10.604], [10.331, 5.324, 7.648], [4.063, 3.032, 10.71], [0.764, 5.11, 10.082], [8.778, 2.631, 9.435], [5.94, 3.349, 12.5], [3.7, 4.014, 5.969], [5.961, 8.701, 9.188], [10.306, 5.074, 17.063], [1.773, 7.312, 21.267], [5.271, 0.629, 22.795], [0.023, 0.942, 20.968], [5.27, 3.436, 22.733], [7.216, 5.061, 17.063], [8.774, 2.062, 21.262], [5.439, 0.959, 17.573], [3.475, 1.505, 17.89], [1.771, 0.629, 22.79], [3.484, 3.394, 18.641], [7.025, 7.54, 17.112], [5.274, 8.689, 22.741], [5.274, 7.313, 21.271], [3.302, 3.679, 16.643], [1.93, 9.908, 18.62], [3.524, 9.977, 22.366], [1.759, 7.481, 19.11], [0.024, 9.979, 22.364], [3.43, 3.602, 14.168], [3.522, 0.943, 20.975], [8.773, 5.876, 22.792], [5.268, 5.875, 22.794], [7.027, 8.721, 20.79], [1.489, 1.038, 17.498], [0.022, 6.195, 20.972], [8.708, 1.276, 16.858], [5.323, 7.448, 19.083], [1.771, 5.875, 22.788], [3.522, 6.196, 20.972], [1.769, 3.436, 22.727], [7.022, 6.197, 20.979], [2.266, 0.281, 15.808], [3.516, 3.465, 20.777], [0.02, 4.725, 22.357], [7.329, 10.371, 17.532], [0.022, 8.716, 20.786], [5.121, 4.731, 18.52], [10.444, 3.699, 18.623], [3.519, 4.726, 22.359], [5.271, 2.061, 21.266], [8.752, 2.372, 18.995], [6.949, 2.351, 17.075], [7.024, 9.979, 22.37], [5.412, 2.339, 19.15], [1.771, 2.061, 21.259], [6.886, 8.812, 18.692], [1.776, 8.687, 22.736], [8.771, 3.437, 22.731], [0.018, 3.467, 20.774], [1.604, 6.188, 17.242], [5.422, 6.192, 17.198], [0.177, 8.806, 18.677], [8.775, 7.82, 19.08], [7.021, 3.47, 20.78], [7.023, 0.946, 20.981], [8.774, 8.688, 22.744], [0.024, 7.55, 17.121], [4.455, 1.398, 12.826], [7.021, 4.726, 22.363], [7.044, 3.685, 18.623], [3.588, 8.665, 18.625], [1.835, 4.764, 18.631], [8.777, 0.63, 22.792], [8.757, 6.279, 17.568], [1.56, 2.331, 19.143], [8.755, 4.974, 19.079], [4.718, 1.084, 15.615], [10.122, 10.433, 17.65], [3.531, 8.719, 20.785], [3.507, 7.07, 17.292], [8.774, 7.315, 21.272], [3.884, 9.653, 14.272], [4.58, 10.383, 13.107], [5.226, 9.983, 19.007], [3.273, 2.2, 13.544], [4.226, 9.57, 16.8], [10.495, 2.387, 17.01], [4.735, 5.332, 15.501], [8.659, 1.024, 14.91], [2.216, 5.492, 15.424], [3.422, 4.523, 15.355], [3.734, 10.392, 15.562]]}, "structure_after_r2SCAN": {"cell_angstrom": [10.5, 10.5, 28.0], "elements": "O O O O O Si O Si O O O O Si O Si O Si O Si O O O O Si O Si Si Si O Si O O O Si O Si Si O Si Si O O Si O O Si O Si O O O O O O O Si Si O O O O Si O O O O O O Si O O Si O Hf O O O O Hf Hf O O Hf O O Hf O O Hf O Hf O O O O O Hf O Hf O O O O O O O Hf O O O Hf Hf Hf O O Hf O Hf Hf O O O Hf Hf Hf O O O O O O Hf Hf Hf O O Hf O O O O O O Hf O Be O Be O O O O O P P", "tags": "00010111010101100110000000010110111000000010110111001100010111111011110112222121121122112121222212112222122121122112121222111122211211121111121211111111111", "positions_angstrom": [[1.98, 3.914, 7.965], [7.871, 2.614, 8.083], [5.545, 5.747, 6.587], [4.963, 7.82, 10.135], [4.013, 0.08, 6.007], [0.934, 1.459, 12.108], [3.404, 5.437, 10.261], [0.735, 4.607, 11.677], [9.98, 6.447, 5.205], [8.535, 2.836, 13.15], [4.756, 4.007, 8.355], [6.013, 1.328, 10.657], [0.583, 4.335, 8.695], [7.043, 9.516, 10.03], [4.034, 8.617, 11.183], [0.914, 9.46, 8.945], [7.845, 2.907, 6.468], [0.694, 3.02, 11.776], [2.052, 10.464, 9.549], [8.814, 4.104, 5.947], [8.344, 1.584, 5.632], [6.611, 7.559, 8.264], [1.002, 4.284, 5.551], [5.262, 9.753, 6.623], [1.362, 9.98, 6.431], [8.335, 0.04, 6.155], [10.143, 5.045, 6.046], [8.683, 1.22, 13.322], [5.351, 8.254, 6.0], [5.919, 4.817, 12.125], [10.089, 0.767, 12.691], [2.798, 0.661, 8.259], [9.871, 5.07, 12.401], [7.332, 0.394, 10.822], [1.962, 1.339, 13.302], [9.176, 7.733, 5.844], [5.084, 4.227, 6.785], [10.095, 8.07, 7.14], [2.203, 3.553, 6.377], [0.196, 9.522, 7.496], [6.27, 3.27, 6.217], [4.989, 9.603, 8.21], [5.073, 2.146, 11.658], [9.394, 0.018, 7.41], [8.593, 1.14, 10.11], [4.471, 4.289, 9.874], [2.123, 1.965, 6.072], [3.266, 5.988, 11.792], [7.596, 0.369, 12.441], [5.876, 4.799, 10.506], [6.756, 10.362, 6.494], [8.835, 9.25, 5.226], [3.003, 7.564, 11.852], [5.036, 9.335, 12.173], [10.26, 2.956, 8.867], [2.582, 0.539, 6.659], [6.294, 7.138, 6.717], [3.16, 9.695, 10.39], [7.734, 7.048, 6.036], [4.64, 5.671, 12.63], [8.429, 3.676, 10.618], [8.561, 4.148, 12.184], [7.392, 5.213, 12.611], [1.991, 5.255, 12.445], [1.33, 0.895, 10.643], [10.331, 5.324, 7.648], [4.012, 2.938, 10.704], [0.734, 5.058, 10.119], [8.779, 2.601, 9.428], [5.808, 3.259, 12.57], [3.7, 4.014, 5.969], [5.932, 8.678, 9.186], [10.066, 4.797, 17.163], [1.515, 7.04, 21.347], [5.013, 0.357, 22.875], [-0.235, 0.671, 21.049], [5.012, 3.164, 22.813], [6.961, 4.783, 17.171], [8.516, 1.79, 21.342], [5.182, 0.698, 17.618], [3.21, 1.276, 17.951], [1.513, 0.358, 22.87], [3.24, 3.146, 18.708], [6.769, 7.27, 17.213], [5.016, 8.417, 22.821], [5.016, 7.041, 21.352], [3.169, 3.52, 16.727], [1.676, 9.633, 18.672], [3.266, 9.706, 22.447], [1.496, 7.21, 19.2], [-0.233, 9.708, 22.445], [3.317, 3.446, 14.235], [3.264, 0.672, 21.055], [8.515, 5.605, 22.872], [5.01, 5.604, 22.875], [6.769, 8.449, 20.87], [1.226, 0.769, 17.568], [-0.235, 5.924, 21.053], [8.464, 1.005, 16.888], [5.076, 7.196, 19.176], [1.513, 5.604, 22.868], [3.264, 5.924, 21.052], [1.511, 3.164, 22.808], [6.764, 5.925, 21.06], [1.993, 0.038, 15.866], [3.258, 3.194, 20.858], [-0.238, 4.453, 22.437], [7.068, 10.099, 17.576], [-0.236, 8.444, 20.867], [4.89, 4.471, 18.651], [10.193, 3.421, 18.706], [3.261, 4.454, 22.439], [5.014, 1.79, 21.346], [8.499, 2.09, 19.095], [6.714, 2.079, 17.145], [6.766, 9.707, 22.451], [5.168, 2.049, 19.222], [1.514, 1.789, 21.339], [6.638, 8.554, 18.759], [1.518, 8.415, 22.816], [8.513, 3.166, 22.811], [-0.24, 3.195, 20.854], [1.358, 5.915, 17.312], [5.188, 5.934, 17.312], [-0.08, 8.532, 18.747], [8.523, 7.544, 19.162], [6.763, 3.198, 20.86], [6.765, 0.675, 21.061], [8.516, 8.416, 22.824], [-0.209, 7.277, 17.207], [4.371, 1.271, 12.835], [6.763, 4.455, 22.444], [6.792, 3.4, 18.702], [3.331, 8.41, 18.686], [1.593, 4.485, 18.701], [8.52, 0.358, 22.872], [8.51, 5.996, 17.642], [1.3, 2.05, 19.226], [8.506, 4.702, 19.163], [4.436, 0.877, 15.679], [9.861, 10.158, 17.724], [3.273, 8.448, 20.865], [3.26, 6.804, 17.408], [8.516, 7.044, 21.352], [3.642, 9.499, 14.276], [4.411, 10.242, 13.13], [4.959, 9.716, 19.046], [3.208, 2.061, 13.578], [3.95, 9.324, 16.823], [10.235, 2.12, 17.1], [4.537, 5.202, 15.556], [8.526, 0.885, 14.935], [2.007, 5.265, 15.491], [3.253, 4.35, 15.419], [3.463, 10.174, 15.593]]}, "run_times": ["melt and quench of 2 cells with the learned potential PET-MAD, 64 runs (155 atoms): 3,953 to 5,178 s each on 4 vCPUs (AMD EPYC).", "r²SCAN relaxation, 128 runs (155 atoms): 99 to 904 s each on 16 vCPUs (AMD EPYC, Intel Xeon).", "HSE06 single point, 3 runs (155 atoms): 358 to 512 s each on 16 vCPUs (AMD EPYC)."]}